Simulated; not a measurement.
{"material": "amorphous SiO₂/largely crystalline HfO₂ with an oxide layer of 75% Nb and 25% B", "family": "dipole layers between amorphous silica and largely crystalline hafnia", "design": {"dopant": "Nb", "codopant": "B", "share": 25}, "added_cations_1e14_per_cm2": {"B": 1.81, "Nb": 5.44}, "method": "Learned potentials made this structure. NEP89 quenched the two films, and PET-MAD relaxed them, and then, with every mass set to 25 u, melted the middle of the stack at 5000 K, held it at 3200 K for 4.5 ps, cooled it to 1400 K in 9 ps and then to 100 K, and relaxed it. r²SCAN at 500 eV (PAW, Γ point, dipole correction) then relaxed it for up to 12 steps, towards 0.12 eV/Å. Atoms tagged 0 stayed where the potentials put them, and those tagged 2 moved as one body. The undoped stacks' and crystalline oxides' values were calculated beforehand in the DFT code, with the same PAW files. A threshold shift is the vacuum step of a blank, which is the same stack with a layer of HfO₂, less this stack's.", "check_against_measurements": "This method missed its check: for six elements, differences between mean shifts were 0.32 V off, where 0.25 was allowed and predicting no change gives 0.44. That supports a large change's direction, and not its size. The other quantities are unchecked. No measured shift was compared for B. No measured shift was compared for Nb.", "limits": "There is no silicon channel, gate metal or fixed charge, and the layer was put at the interface by hand. The potentials have no explicit long-range electrostatics. PET-MAD's energies favour large dipoles more than r²SCAN's do, so it probably exaggerates differences between layers. The slab's free faces can set its gap. The melt's height is fixed by an assumed volume for each oxide, which the added thickness mostly repeats.", "note": "This is one small glass. Its step scatters from glass to glass by 0.6 to 1.2 V, depending on the layer, so only the mean of many is a prediction. A state's shares are as the DFT code divides it among the atoms, and another division would give other shares.", "zero_of_the_shifts": "The blank only adds HfO₂ to HfO₂, which should shift nothing, yet its vacuum step lies 0.26 ± 0.05 V from that of the stack with no layer, for an unknown cause. So the zero of these shifts is unsure by about that much, and those from the blank were mostly more negative than the measured ones. This layer's mean shift is negative from the blank and positive from the stack with no layer, so the calculation doesn't show which way it moves a threshold.", "threshold_shift_of_all_cells_V": {"mean": -0.247, "standard_error": 0.063, "cells": 122, "mean_from_the_stack_with_no_layer": 0.011}, "r2SCAN": {"vacuum_step_hafnia_less_silica_eV": 0.079, "slab_gap_eV": 3.007, "highest_filled_state_shares": {"O": 0.96, "Si": 0.0, "Hf": 0.04, "Nb": 0.0, "B": 0.0}, "lowest_empty_state_shares": {"O": 0.32, "Si": 0.0, "Hf": 0.02, "Nb": 0.65, "B": 0.0}, "threshold_shift_V": -1.934, "largest_force_left_eV_per_angstrom": 0.117, "dopants": {"B": {"effective_coordination_number": 2.98, "oxygen_bond_angstrom": 1.375, "share_of_its_oxygens_on_Si": 0.67, "share_of_its_oxygens_on_Hf": 0.0}, "Nb": {"effective_coordination_number": 4.52, "oxygen_bond_angstrom": 1.917, "share_of_its_oxygens_on_Si": 0.04, "share_of_its_oxygens_on_Hf": 0.7}}, "Si_O_Si_bridges": 43, "oxygens_on_one_Si": 10, "O_O_bonds": 0}, "structure_from_the_learned_potentials": {"cell_angstrom": [10.5, 10.5, 29.0], "elements": "O O O O O O O O O O Si O O Si O Si O Si Si Si O O Si O Si Si O O O O O O O O O Si Si Si Si O O O O Si Si Si Si O O O O O O Si O Si Si Si O Si Si O O O Si O O O O O O O Hf O O Hf O O O Hf Hf O Hf O Hf Hf Hf Hf O Hf O O Hf O O O Hf Hf Hf O O O O O O O O O O O O Hf Hf O Hf Hf O O O Hf O O Hf O O O O O Hf O O O O O O Hf O O Hf O O O O Hf Nb O Nb B Nb O O O O O Nb B O Nb Nb O O O O O O O O O O O", "tags": "00000010100110011001011100111000000101111111001101010010101110101011111111121122221111221121212211222221111222121122121111112121212212212211222211111111111111111111111111", "positions_angstrom": [[5.554, 1.892, 6.031], [6.562, 4.452, 5.523], [10.26, 9.547, 7.469], [0.335, 1.472, 8.587], [4.855, 10.169, 7.396], [3.696, 0.195, 5.055], [9.268, 6.995, 14.856], [0.95, 10.071, 5.142], [7.013, 5.924, 15.242], [6.982, 8.707, 7.497], [5.445, 3.518, 6.325], [2.857, 5.356, 11.824], [5.015, 1.315, 10.807], [2.313, 3.588, 5.959], [0.058, 5.784, 7.734], [3.593, 6.984, 9.294], [5.912, 5.072, 17.576], [0.138, 5.9, 6.12], [1.889, 1.726, 8.191], [3.828, 6.609, 12.153], [4.656, 7.613, 8.301], [2.056, 7.212, 8.813], [5.73, 6.085, 16.278], [7.938, 3.614, 9.424], [2.177, 0.62, 5.515], [10.296, 10.442, 8.797], [7.087, 3.949, 11.877], [7.156, 8.449, 14.329], [8.618, 1.718, 11.34], [8.821, 9.131, 5.438], [3.919, 3.954, 5.867], [5.776, 3.847, 7.915], [0.394, 7.495, 5.77], [2.238, 0.575, 7.123], [6.264, 9.827, 5.255], [5.489, 10.304, 11.211], [7.304, 8.705, 5.883], [3.435, 1.636, 10.758], [0.721, 6.306, 9.108], [0.908, 2.612, 13.478], [8.774, 0.03, 9.412], [6.577, 5.692, 10.056], [3.759, 5.354, 9.353], [2.725, 4.654, 10.386], [7.601, 5.665, 5.965], [6.919, 4.729, 8.719], [8.449, 0.117, 11.017], [3.822, 7.537, 10.812], [7.612, 5.646, 7.588], [3.102, 3.184, 10.797], [9.173, 5.46, 5.519], [9.378, 9.419, 11.635], [2.057, 3.175, 7.506], [10.387, 9.056, 5.926], [0.721, 9.662, 9.901], [5.102, 0.3, 5.911], [6.694, 5.534, 11.716], [5.566, 8.991, 8.261], [1.216, 4.939, 9.873], [0.098, 8.58, 10.953], [8.291, 3.268, 10.984], [7.103, 7.134, 5.428], [5.296, 6.014, 12.408], [1.957, 2.213, 5.093], [7.771, 6.984, 14.182], [1.336, 4.87, 5.609], [5.551, 9.442, 9.822], [7.759, 6.396, 12.629], [2.712, 0.871, 11.979], [10.26, 7.217, 10.073], [2.864, 1.221, 9.34], [7.018, 10.278, 11.669], [4.854, 3.239, 18.284], [7.408, 0.918, 15.884], [9.798, 1.775, 15.596], [1.353, 7.252, 22.413], [0.886, 6.022, 13.295], [0.935, 4.712, 16.464], [8.352, 5.887, 23.888], [10.103, 4.587, 23.517], [4.855, 2.003, 22.416], [4.855, 5.884, 23.885], [1.426, 3.171, 17.865], [9.41, 4.352, 14.34], [9.524, 5.419, 16.247], [6.752, 9.495, 15.994], [6.601, 9.836, 23.515], [6.606, 4.591, 23.516], [1.976, 1.984, 16.059], [6.702, 0.627, 19.707], [6.601, 8.364, 22.123], [8.331, 1.761, 20.393], [1.352, 2.002, 22.417], [1.383, 1.289, 20.247], [1.352, 8.692, 23.938], [8.351, 0.634, 23.892], [4.954, 8.341, 18.648], [10.042, 5.656, 19.814], [10.101, 9.838, 23.516], [3.104, 3.113, 22.131], [10.103, 3.114, 22.129], [8.35, 8.693, 23.935], [4.856, 3.444, 23.942], [6.47, 9.696, 18.074], [1.357, 6.838, 20.307], [3.142, 4.575, 17.847], [4.832, 4.485, 19.887], [4.849, 0.634, 23.887], [10.103, 8.363, 22.126], [3.103, 8.365, 22.125], [3.535, 10.095, 17.918], [8.352, 7.252, 22.41], [2.995, 5.771, 19.765], [8.516, 0.466, 18.27], [4.852, 7.252, 22.411], [3.104, 4.587, 23.518], [8.764, 8.845, 16.762], [1.354, 5.883, 23.886], [4.678, 7.019, 20.246], [6.58, 5.589, 19.784], [6.67, 2.268, 18.25], [3.217, 7.114, 18.122], [2.604, 6.072, 16.529], [1.174, 4.413, 19.466], [8.354, 3.444, 23.942], [8.739, 7.21, 20.302], [10.1, 5.835, 21.93], [4.909, 10.072, 15.534], [8.353, 2.001, 22.417], [4.92, 1.825, 20.141], [1.352, 3.441, 23.945], [3.095, 0.586, 21.931], [4.881, 9.784, 20.069], [3.103, 5.836, 21.931], [10.098, 0.585, 21.932], [3.308, 0.604, 19.796], [4.852, 8.692, 23.939], [6.6, 0.586, 21.931], [9.978, 0.703, 19.771], [8.528, 3.866, 16.876], [1.35, 0.633, 23.89], [6.604, 5.836, 21.928], [6.606, 3.114, 22.128], [3.101, 9.839, 23.516], [0.115, 4.268, 13.077], [6.786, 7.349, 18.868], [0.756, 1.123, 14.825], [1.594, 7.147, 12.951], [8.325, 1.971, 17.118], [1.066, 10.169, 16.414], [1.088, 8.125, 12.147], [4.287, 5.758, 15.574], [10.284, 9.268, 19.092], [4.638, 2.082, 16.478], [10.456, 8.829, 15.797], [3.382, 0.152, 12.959], [8.292, 4.66, 19.808], [8.542, 8.577, 18.896], [3.596, 0.624, 16.265], [10.413, 9.879, 14.239], [8.022, 9.653, 20.295], [4.52, 9.944, 12.513], [5.64, 7.683, 16.645], [9.653, 4.047, 11.477], [2.838, 0.28, 14.223], [3.068, 2.149, 18.481], [10.247, 2.166, 18.216], [1.194, 7.424, 15.896], [2.936, 7.292, 13.333], [9.656, 6.453, 17.949]]}, "structure_after_r2SCAN": {"cell_angstrom": [10.5, 10.5, 29.0], "elements": "O O O O O O O O O O Si O O Si O Si O Si Si Si O O Si O Si Si O O O O O O O O O Si Si Si Si O O O O Si Si Si Si O O O O O O Si O Si Si Si O Si Si O O O Si O O O O O O O Hf O O Hf O O O Hf Hf O Hf O Hf Hf Hf Hf O Hf O O Hf O O O Hf Hf Hf O O O O O O O O O O O O Hf Hf O Hf Hf O O O Hf O O Hf O O O O O Hf O O O O O O Hf O O Hf O O O O Hf Nb O Nb B Nb O O O O O Nb B O Nb Nb O O O O O O O O O O O", "tags": "00000010100110011001011100111000000101111111001101010010101110101011111111121122221111221121212211222221111222121122121111112121212212212211222211111111111111111111111111", "positions_angstrom": [[5.554, 1.892, 6.031], [6.562, 4.452, 5.523], [10.26, 9.547, 7.469], [0.335, 1.472, 8.587], [4.855, 10.169, 7.396], [3.696, 0.195, 5.055], [9.552, 7.192, 14.53], [0.95, 10.071, 5.142], [7.284, 6.159, 14.947], [6.982, 8.707, 7.497], [5.445, 3.518, 6.325], [3.276, 5.179, 11.854], [4.988, 1.376, 10.802], [2.313, 3.588, 5.959], [0.058, 5.784, 7.734], [3.572, 6.953, 9.232], [6.177, 5.338, 17.247], [0.138, 5.9, 6.12], [1.889, 1.726, 8.191], [3.995, 6.606, 12.122], [4.656, 7.613, 8.301], [2.061, 7.232, 8.703], [5.983, 6.335, 15.949], [7.879, 3.569, 9.389], [2.177, 0.62, 5.515], [10.296, 10.442, 8.797], [7.176, 4.061, 11.865], [7.43, 8.676, 14.01], [8.634, 1.758, 11.333], [8.821, 9.131, 5.438], [3.919, 3.954, 5.867], [5.776, 3.847, 7.915], [0.394, 7.495, 5.77], [2.238, 0.575, 7.123], [6.264, 9.827, 5.255], [5.505, 10.359, 11.163], [7.304, 8.705, 5.883], [3.387, 1.61, 10.705], [0.733, 6.365, 9.102], [1.102, 2.718, 13.166], [8.778, 0.048, 9.402], [6.607, 5.733, 10.004], [3.747, 5.319, 9.265], [2.809, 4.657, 10.406], [7.601, 5.665, 5.965], [6.919, 4.729, 8.719], [8.472, 0.161, 11.008], [3.781, 7.468, 10.754], [7.612, 5.646, 7.588], [2.844, 3.11, 10.67], [9.173, 5.46, 5.519], [9.399, 9.458, 11.616], [2.057, 3.175, 7.506], [10.387, 9.056, 5.926], [0.753, 9.707, 9.884], [5.102, 0.3, 5.911], [6.849, 5.656, 11.648], [5.566, 8.991, 8.261], [1.291, 5.138, 10.053], [0.136, 8.64, 10.945], [8.301, 3.296, 10.941], [7.103, 7.134, 5.428], [5.534, 6.272, 12.384], [1.957, 2.213, 5.093], [8.042, 7.211, 13.898], [1.336, 4.87, 5.609], [5.561, 9.469, 9.803], [8.012, 6.553, 12.37], [2.693, 0.77, 11.888], [10.277, 7.298, 10.043], [2.915, 1.15, 9.267], [7.028, 10.351, 11.618], [5.155, 3.506, 17.935], [7.705, 1.16, 15.527], [10.036, 2.034, 15.269], [1.636, 7.515, 22.039], [1.066, 6.054, 12.989], [1.202, 4.894, 16.143], [8.635, 6.149, 23.515], [10.386, 4.85, 23.144], [5.138, 2.266, 22.042], [5.138, 6.146, 23.511], [1.711, 3.37, 17.561], [9.589, 4.474, 14.039], [9.806, 5.614, 15.923], [6.992, 9.767, 15.656], [6.884, 10.098, 23.141], [6.888, 4.853, 23.142], [2.212, 2.189, 15.745], [6.976, 0.878, 19.361], [6.884, 8.626, 21.749], [8.617, 2.01, 20.011], [1.635, 2.264, 22.043], [1.67, 1.576, 19.818], [1.634, 8.955, 23.564], [8.634, 0.896, 23.519], [5.206, 8.59, 18.286], [10.326, 5.906, 19.46], [10.384, 10.1, 23.142], [3.387, 3.375, 21.758], [10.386, 3.376, 21.756], [8.633, 8.955, 23.561], [5.139, 3.706, 23.568], [6.724, 9.96, 17.725], [1.648, 7.091, 19.927], [3.406, 4.781, 17.518], [5.133, 4.738, 19.542], [5.132, 0.896, 23.514], [10.386, 8.625, 21.752], [3.386, 8.627, 21.752], [3.831, 10.312, 17.578], [8.635, 7.514, 22.037], [3.277, 6.014, 19.413], [8.793, 0.684, 17.907], [5.135, 7.514, 22.037], [3.387, 4.85, 23.144], [8.939, 9.014, 16.438], [1.636, 6.145, 23.512], [4.952, 7.273, 19.876], [6.877, 5.859, 19.431], [6.93, 2.49, 17.898], [3.498, 7.321, 17.75], [2.875, 6.268, 16.181], [1.449, 4.644, 19.129], [8.636, 3.707, 23.569], [8.982, 7.442, 19.939], [10.383, 6.097, 21.556], [5.2, 10.46, 15.234], [8.636, 2.263, 22.044], [5.177, 2.08, 19.774], [1.635, 3.704, 23.572], [3.378, 0.848, 21.558], [5.158, 10.017, 19.736], [3.386, 6.099, 21.558], [10.381, 0.848, 21.559], [3.603, 0.828, 19.441], [5.135, 8.954, 23.565], [6.883, 0.848, 21.558], [10.249, 0.927, 19.4], [8.759, 4.115, 16.572], [1.633, 0.895, 23.516], [6.887, 6.098, 21.554], [6.888, 3.377, 21.755], [3.384, 10.101, 23.142], [0.262, 4.334, 12.759], [7.052, 7.61, 18.488], [0.962, 1.276, 14.554], [1.721, 7.225, 12.812], [8.595, 2.218, 16.784], [1.105, 10.418, 16.23], [1.192, 8.251, 12.096], [4.562, 5.962, 15.232], [10.544, 9.479, 18.718], [4.943, 2.507, 16.043], [10.673, 9.005, 15.562], [3.441, 0.135, 12.876], [8.581, 4.911, 19.44], [8.783, 8.827, 18.541], [3.906, 1.021, 16.021], [10.637, 10.057, 13.991], [8.306, 9.912, 19.952], [4.557, 9.924, 12.433], [5.867, 7.938, 16.285], [9.697, 4.072, 11.232], [2.991, 0.36, 14.141], [3.408, 2.289, 17.999], [10.492, 2.415, 17.856], [1.465, 7.642, 15.589], [3.052, 7.322, 13.23], [9.953, 6.694, 17.584]]}, "run_times": ["melt and quench of 2 cells with the learned potential PET-MAD, 64 runs (170 atoms): 2,084 to 5,626 s each on 4 vCPUs (AMD EPYC, Intel Xeon).", "r²SCAN relaxation, 126 runs (170 atoms): 123 to 1,141 s each on 16 vCPUs (AMD EPYC, Intel Xeon).", "HSE06 single point, 4 runs (170 atoms): 560 to 1,243 s each on 16 vCPUs (Intel Xeon)."]}